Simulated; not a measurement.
{"formula": "VMoFe2", "space_group": "P4/mmm", "property": "magnetic moments under pressure", "method": {"name": "r²SCAN, from cells of slightly less and more volume with the shape and atoms relaxed, at 0 K", "program": "dft", "known_error": "In our tests of r²SCAN on three strongly magnetic metals, the net moment's fall with pressure was within 12% of the measured one in two of them, but three times too small in YFe₂, and in 29 crystals whose d ln m/d ln V was 1 or more, another meta-GGA found no magnetic order in half, and typically differed by a factor of two in the rest."}, "notes": ["The remaining notes are on the crystal's structure and ground state.", "r²SCAN puts the magnetic metals Cr, Fe and Co too low in energy beside many of their compounds, so one that has been made can seem unstable, most of all where that element is among its competing phases.", "r²SCAN can give a metal moments that are too large, or that the real one lacks, and can choose the wrong order."], "values": {"log_moment_slope_with_log_volume": 1.86, "hydrostatic_bulk_modulus_GPa": 167}, "structure": {"cell": {"a": 2.97, "c": 5.996}, "sites": [["V", "1a", 0, 0, 0], ["Mo", "1b", 0, 0, 0.5], ["Fe", "2h", 0.5, 0.5, 0.236]], "relaxed_in": "r²SCAN", "starting_structure": "a calculated one from the Alexandria database"}, "ground_state": {"method": "r²SCAN", "program": "dft", "energy_above_hull_meV_per_atom": 186, "magnetic_order": "ferrimagnetic"}, "notes_on_the_results": {"notes": ["With 2% less and more volume (steps of 0.02 in ln V), and the shape and atoms relaxed, in the same magnetic order, the pressure changes by +3.48 and −3.18 GPa, which is a bulk modulus of 167 GPa. Each 1% of volume changes a by 0.35% and c by 0.31%.", "The integral of the spin density's size, which is 1.85 μB per atom, changes by −3.77% when squeezed and by +3.66% when stretched, so d ln m/d ln V is 1.86. The net moment changes by −0.012 and +0.004 μB per formula unit."]}, "run_times": {"this_property": ["r²SCAN relaxation in a fixed cell, 5 runs (4 atoms, 3,872 k-points, spin-polarised): from 7 s (1 step) to 18 s (3 steps) on 16 vCPUs, summing to 68 s."]}}